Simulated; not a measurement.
{"formula": "GaSnMoO6", "space_group": "P4_2nm", "property": "infrared spectrum", "method": {"name": "r²SCAN+U (U = 2.7 eV on Mo), from the harmonic vibrations at Γ and the Born charges, with those charges from Berry phases, and with the electronic permittivity in HSE06", "program": "dft", "known_error": "In our tests of r²SCAN on 200 measured infrared and Raman lines of 41 crystals, half of the frequencies were within 1.6% and nine in ten within 7%, soft ones worst, but no intensity was compared with a measurement; none of those tests was on a magnet."}, "notes": ["In our tests HSE06's electronic permittivity was 5% below the measured one in MnO, and 7 to 25% below PBEsol+U's in four oxides.", "By symmetry, the optical modes are 3B1 + 9B2, seen in Raman spectra alone; 8A1 + 14E, seen in both Raman and infrared spectra; and 3A2, seen in neither.", "Only a few kinds of bond are examined in naming a mode's motion, so it may also stretch others.", "The lines are at their harmonic, transverse frequencies. Stability away from Γ wasn't calculated. Intensities are areas, averaged over directions and for a mole of the formula as it's written. A relative one has the largest as 100, and is null where symmetry forbids the line. Brackets give the direction of the field that is absorbed. Only the main shares of the kinetic energy are given.", "The values leave out spin–orbit coupling.", "The remaining notes are on the crystal's structure and ground state.", "The gap in r²SCAN+U may be too narrow, but a U on Mo or W can also open a gap in a crystal that is really a metal.", "r²SCAN+U can choose the wrong magnetic order, or give one to a crystal that really has none.", "A U can give moments to a compound with one d electron that really has none, as it does the metal SrVO₃, and VO₂, whose ions really pair."], "values": {"infrared_active_lines": 22, "strongest_line_cm-1": 396, "its_intensity_km_per_mol": 3382, "total_intensity_km_per_mol": 11429, "highest_polar_longitudinal_frequency_cm-1": 789, "lines": [{"frequency_cm-1": 108, "symmetry": "E (⊥ c)", "relative_intensity": 3, "raman_active": true, "kinetic_energy": "Sn 56%, Mo 37%"}, {"frequency_cm-1": 128, "symmetry": "E (⊥ c)", "relative_intensity": 3, "raman_active": true, "kinetic_energy": "Ga 66%, Sn 15%"}, {"frequency_cm-1": 146, "symmetry": "B1", "relative_intensity": null, "raman_active": true, "kinetic_energy": "O 100%"}, {"frequency_cm-1": 151, "symmetry": "B2", "relative_intensity": null, "raman_active": true, "kinetic_energy": "Sn 43%, Ga 28%, Mo 22%"}, {"frequency_cm-1": 198, "symmetry": "E (⊥ c)", "relative_intensity": 60, "raman_active": true, "kinetic_energy": "O 73%, Sn 19%"}, {"frequency_cm-1": 223, "symmetry": "E (⊥ c)", "relative_intensity": 6, "raman_active": true, "kinetic_energy": "Ga 59%, Sn 33%"}, {"frequency_cm-1": 238, "symmetry": "A2", "relative_intensity": null, "raman_active": false, "kinetic_energy": "O 100%"}, {"frequency_cm-1": 241, "symmetry": "A2", "relative_intensity": null, "raman_active": false, "kinetic_energy": "O 100%"}, {"frequency_cm-1": 251, "symmetry": "B2", "relative_intensity": null, "raman_active": true, "kinetic_energy": "Sn 46%, Ga 23%, O 16%"}, {"frequency_cm-1": 265, "symmetry": "A1 (∥ c)", "relative_intensity": 0, "raman_active": true, "kinetic_energy": "Ga 59%, Sn 38%"}, {"frequency_cm-1": 269, "symmetry": "E (⊥ c)", "relative_intensity": 18, "raman_active": true, "kinetic_energy": "Mo 67%"}, {"frequency_cm-1": 273, "symmetry": "B2", "relative_intensity": null, "raman_active": true, "kinetic_energy": "Mo 41%, Ga 40%, O 19%"}, {"frequency_cm-1": 291, "symmetry": "E (⊥ c)", "relative_intensity": 28, "raman_active": true, "kinetic_energy": "O 68%, Ga 17%"}, {"frequency_cm-1": 305, "symmetry": "E (⊥ c)", "relative_intensity": 2, "raman_active": true, "kinetic_energy": "O 94%"}, {"frequency_cm-1": 311, "symmetry": "A1 (∥ c)", "relative_intensity": 6, "raman_active": true, "kinetic_energy": "Mo 45%, Sn 25%, Ga 21%"}, {"frequency_cm-1": 312, "symmetry": "E (⊥ c)", "relative_intensity": 2, "raman_active": true, "kinetic_energy": "Mo 35%, O 34%, Ga 17%"}, {"frequency_cm-1": 361, "symmetry": "B1", "relative_intensity": null, "raman_active": true, "kinetic_energy": "O 100%"}, {"frequency_cm-1": 384, "symmetry": "B1", "relative_intensity": null, "raman_active": true, "kinetic_energy": "O 100%"}, {"frequency_cm-1": 396, "symmetry": "A1 (∥ c)", "relative_intensity": 100, "raman_active": true, "kinetic_energy": "O 67%, Mo 29%", "motion": "stretches Mo–O"}, {"frequency_cm-1": 422, "symmetry": "A2", "relative_intensity": null, "raman_active": false, "kinetic_energy": "O 100%"}, {"frequency_cm-1": 440, "symmetry": "E (⊥ c)", "relative_intensity": 10, "raman_active": true, "kinetic_energy": "O 97%", "motion": "stretches Ga–O"}, {"frequency_cm-1": 485, "symmetry": "E (⊥ c)", "relative_intensity": 0, "raman_active": true, "kinetic_energy": "O 94%"}, {"frequency_cm-1": 490, "symmetry": "E (⊥ c)", "relative_intensity": 28, "raman_active": true, "kinetic_energy": "O 98%"}, {"frequency_cm-1": 496, "symmetry": "B2", "relative_intensity": null, "raman_active": true, "kinetic_energy": "O 94%", "motion": "stretches Ga–O"}, {"frequency_cm-1": 508, "symmetry": "A1 (∥ c)", "relative_intensity": 3, "raman_active": true, "kinetic_energy": "O 98%", "motion": "stretches Ga–O"}, {"frequency_cm-1": 519, "symmetry": "E (⊥ c)", "relative_intensity": 7, "raman_active": true, "kinetic_energy": "O 96%"}, {"frequency_cm-1": 578, "symmetry": "A1 (∥ c)", "relative_intensity": 1, "raman_active": true, "kinetic_energy": "O 99%"}, {"frequency_cm-1": 591, "symmetry": "E (⊥ c)", "relative_intensity": 39, "raman_active": true, "kinetic_energy": "O 93%", "motion": "stretches Ga–O and Mo–O"}, {"frequency_cm-1": 595, "symmetry": "B2", "relative_intensity": null, "raman_active": true, "kinetic_energy": "O 95%", "motion": "stretches Ga–O"}, {"frequency_cm-1": 608, "symmetry": "A1 (∥ c)", "relative_intensity": 0, "raman_active": true, "kinetic_energy": "O 100%", "motion": "stretches Mo–O"}, {"frequency_cm-1": 627, "symmetry": "E (⊥ c)", "relative_intensity": 21, "raman_active": true, "kinetic_energy": "O 96%", "motion": "stretches Mo–O"}, {"frequency_cm-1": 637, "symmetry": "B2", "relative_intensity": null, "raman_active": true, "kinetic_energy": "O 97%"}, {"frequency_cm-1": 647, "symmetry": "B2", "relative_intensity": null, "raman_active": true, "kinetic_energy": "O 88%"}, {"frequency_cm-1": 697, "symmetry": "B2", "relative_intensity": null, "raman_active": true, "kinetic_energy": "O 84%", "motion": "stretches Mo–O"}, {"frequency_cm-1": 703, "symmetry": "A1 (∥ c)", "relative_intensity": 1, "raman_active": true, "kinetic_energy": "O 99%", "motion": "stretches Ga–O"}, {"frequency_cm-1": 782, "symmetry": "A1 (∥ c)", "relative_intensity": 0, "raman_active": true, "kinetic_energy": "O 100%", "motion": "stretches Mo–O"}, {"frequency_cm-1": 808, "symmetry": "B2", "relative_intensity": null, "raman_active": true, "kinetic_energy": "O 100%", "motion": "stretches Mo–O"}]}, "structure": {"cell": {"a": 4.612, "c": 9.358}, "sites": [["Ga", "2a", 0, 0, 0], ["Sn", "2a", 0, 0, 0.334], ["Mo", "2a", 0, 0, 0.6672], ["O", "4c", 0.1885, 0.1885, 0.8338], ["O", "4c", 0.1989, 0.1989, 0.5057], ["O", "4c", 0.2032, 0.2032, 0.163]], "relaxed_in": "r²SCAN+U (U = 2.7 eV on Mo)", "starting_structure": "a calculated one from the Alexandria database"}, "ground_state": {"method": "r²SCAN+U", "program": "dft", "energy_above_hull_meV_per_atom": 14, "magnetic_order": "antiferromagnetic"}, "notes_on_the_results": {"notes": ["The Born charges, as means over directions and each element's atoms, are 3.79 for Ga, 4.65 for Sn, 6.80 for Mo and −2.54 for O. A line's dipole needn't follow from the mean Born charges, since their principal values run from 5.13 to 8.10 for Mo and from −4.99 to −1.35 for O."]}, "run_times": {"this_property": ["r²SCAN+U finite-difference Γ-point phonons with their ground state (18 atoms, 64 k-points, spin-polarised): 5.6 min on 16 vCPUs (AMD EPYC).", "r²SCAN+U single point with Berry-phase polarisation, 22 runs (18 atoms, 147 k-points, spin-polarised): 12 to 38 s each on 16 vCPUs (AMD EPYC), summing to 7.5 min.", "HSE06 single point (18 atoms, 32 k-points, spin-polarised): 2.2 min on 16 vCPUs (AMD EPYC).", "HSE06 DFPT permittivity and Born charges with their ground state (18 atoms, 32 k-points, spin-polarised): 8.4 min on 32 vCPUs (AMD EPYC).", "Together these used 8.6 vCPU-hours."]}}